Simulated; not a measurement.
{"formula": "Nb3VS8", "space_group": "R-3m", "property": "plasma frequency and Fermi velocity", "method": {"name": "r²SCAN+rVV10", "program": "The DFT code and BoltzTraP2 26.3.1", "known_error": "In our tests on 28 metals, its plasma frequencies missed the measured ones by 13% in the median and were mostly too high, most of all in the magnets Fe and FeSn, at 1.7 and 2.6 times the measured."}, "notes": ["BoltzTraP2 interpolated the bands from 917 irreducible k-points. The sums over the Fermi surface are at 300 K, without spin–orbit coupling, averaged over magnetic domains. The plasma frequency is Drude's, unscreened. All electrons are taken to have one mean free path λ, which isn't calculated. Correlations that make electrons heavier are left out.", "These are the figures of the magnetic order that is given, and can change much with that order.", "The remaining notes are on the crystal's structure and ground state.", "Without a U, r²SCAN+rVV10 can turn an insulating sulfide or selenide with moments into a metal, as r²SCAN did GaV₄S₈ in our tests, though most such metals had no gap in HSE06 either.", "r²SCAN+rVV10 can give a metal moments that are too large, or that the real one lacks, and can choose the wrong order."], "caution": "The crystal's structure or ground state is in some doubt; see the notes after the results.", "values": {"plasma_frequency_eV": 1.93, "rms_fermi_velocity_1e5_m_per_s": 2.65, "resistivity_times_mean_free_path_1e-16_ohm_m2": 38.0, "lowest_plasma_frequency_eV": 0.62, "highest_plasma_frequency_eV": 2.32, "resistivity_times_mean_free_path_along_best_axis_1e-16_ohm_m2": 26.5, "resistivity_times_mean_free_path_along_worst_axis_1e-16_ohm_m2": 286}, "structure": {"cell": {"a": 6.748, "c": 18.057}, "sites": [["Nb", "9d", 0.5, 0, 0.5], ["V", "3b", 0, 0, 0.5], ["S", "6c", 0, 0, 0.2511], ["S", "18h", 0.164, 0.836, 0.582]], "relaxed_in": "r²SCAN+rVV10", "starting_structure": "a calculated one from the Alexandria database"}, "ground_state": {"method": "r²SCAN+rVV10", "program": "dft", "energy_above_hull_meV_per_atom": 64, "magnetic_order": "antiferromagnetic"}, "notes_on_the_results": {"notes": ["The plasma frequency is 2.32 eV in the ab plane and 0.62 along c, with a root mean square of 1.93. On their own k-mesh, these sums have 0.40 states per eV and atom at the Fermi level.", "The resistivity times λ is 26.5 × 10⁻¹⁶ Ω m² in the ab plane and 286 along c, with a harmonic mean of 38.0.", "The remaining notes are on the crystal's structure and ground state.", "A non-collinear magnetic order, of which none was calculated, is likely to be lower."]}, "run_times": {"this_property": ["r²SCAN+rVV10 single point with band energies, 9 runs (24 atoms, 200 k-points, spin-polarised): from 54 s (bands at 306 k-points) to 2.3 min (bands at 320 k-points) on 16 vCPUs (AMD EPYC), summing to 14 min.", "BoltzTraP2, band interpolation and Boltzmann transport, 4 runs (24 atoms, 16 bands): from 2 s (53 irreducible k-points) to 6 s (917 irreducible k-points) on 4 vCPUs (Intel Xeon), summing to 14 s.", "Together these used 3.8 vCPU-hours."]}}